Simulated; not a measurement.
{"material": "amorphous Ta₄₉Zr₂₉Hf₂₂ oxide", "family": "amorphous high-κ oxides", "design": {"base": "Ta", "second": "Zr", "second_percent": 29, "third": "Hf", "third_percent": 22, "fourth": null, "fourth_percent": 0, "nitrogen": 0}, "nominal_atomic_percent": {"Hf": 6.78, "O": 69.18, "Ta": 15.1, "Zr": 8.94}, "method": "One cell of this glass, which learned potentials quenched from the melt and DFT then relaxed. One cell's values scatter about the glass's. Springs kept the hot anions from pairing. So fast a quench leaves more disorder than a real glass has, and the composition may really crystallise or unmix. VASP then calculated the cells in r²SCAN+rVV10 at one k-point, without spin. A cell counts as relaxed if no force is over 0.15 eV/Å. A learned potential proposes how the ions follow a strain or a field, and directions in which it slides are pinned. That can leave one cell's modulus a fifth too high. The moduli are Voigt's averages, an upper bound. Neighbours are counted within 1.32 times the cation's usual distance to its three nearest anions, and their means are over the cations. The mean bond length averages each kind of bond's median. The formation energy is from the elements' crystals and molecules, whose runs had their own cutoff and k-meshes, with no correction. The electrons' responses are plain r²SCAN's. The spectrum is of independent electrons on a finer mesh, with the empty bands raised by HSE06's shift. Tauc's line is fitted where α is 30,000 to 200,000 per cm, and no gap is given where it ends well below the cells' lowest transitions. The index is at 633 nm, from ε∞ in a finite field, with that spectrum's dispersion.", "check_against_measurements": {"summary": "Against measurements on dense films and bulk glasses of oxides and oxynitrides, this method's mean error, and its root-mean-square error in a change, were: density 1% low and 5% (45 cases); Young's modulus 18% low and 21% (29 cases); index 1% high and 3% (34 cases); dielectric constant κ 3% low and 37% (76 cases); Tauc gap 13% low and 23% (31 cases, and 1 with no value). Over amorphous materials of all sorts, they were 1% high and 2% for 50 bond lengths, and 1% high and 13% for 53 coordination numbers. No formation energy or thermal conductivity was compared.", "properties": {"density": {"bar": "met", "least_change_taken_as_resolved": "12%"}, "Young's modulus": {"bar": "missed, with an error in a change of 21% (23% among films), against a bar of 11% and 64% for predicting no change", "least_change_taken_as_resolved": "26%"}, "refractive index": {"bar": "missed, with an error in a change of 4.1% among films, against a bar of 3.5% and 19% for predicting no change", "least_change_taken_as_resolved": "7%"}, "dielectric constant κ": {"bar": "missed, with an error in a change of 37% (45% among films), against a bar of 15% and 90% for predicting no change", "least_change_taken_as_resolved": "57%"}, "Tauc gap": {"bar": "missed, with an error in a change of 23%, against a bar of 9% and 39% for predicting no change", "least_change_taken_as_resolved": "26%"}, "mean bond length": {"bar": "missed, with an error in a change of 2.7% among films, against a bar of 2% and 22% for predicting no change", "least_change_taken_as_resolved": "4%"}, "mean coordination number": {"bar": "missed, with an error in a change of 13% (15% among films), against a bar of 10% and 69% for predicting no change", "least_change_taken_as_resolved": "17%"}}}, "atoms_in_the_cell": {"Hf": 7, "O": 72, "Ta": 16, "Zr": 9}, "density_g_per_cm3": 7.616, "youngs_modulus_gpa": 113.156, "mean_coordination": 6.156, "mean_bond_length_angstrom": 2.055, "formation_energy_ev_per_atom": -3.349, "static_dielectric_constant": 20.668, "refractive_index": 2.147, "tauc_gap_ev": 4.95, "bulk_modulus_gpa": 97.848, "shear_modulus_gpa": 43.28, "electronic_dielectric_constant": 4.439, "hse06_gap_between_levels_at_gamma_ev": 4.866, "failures": [], "structure_from_the_learned_potential": {"cubic_cell_side_angstrom": 11.044, "positions_angstrom": {"Hf": [[1.482, 2.955, 1.569], [5.572, 3.438, 10.421], [9.498, 2.456, 3.83], [4.919, 5.985, 8.388], [2.739, 9.614, 5.135], [4.294, 1.817, 4.016], [3.367, 8.454, 10.801]], "O": [[3.985, 10.398, 9.934], [3.708, 1.33, 8.376], [7.754, 2.083, 2.64], [8.46, 8.947, 8.178], [10.566, 7.427, 5.351], [8.766, 0.504, 0.626], [3.87, 10.824, 3.993], [0.557, 2.868, 3.438], [3.294, 6.907, 1.124], [1.666, 8.433, 3.515], [1.719, 9.045, 1.011], [10.053, 9.671, 10.261], [0.78, 5.894, 8.063], [7.157, 10.175, 1.853], [5.187, 0.973, 2.228], [8.361, 9.274, 5.582], [10.515, 10.304, 2.123], [1.415, 5.124, 5.444], [9.348, 0.289, 6.958], [4.203, 9.749, 1.282], [2.021, 1.089, 10.24], [6.243, 4.601, 7.165], [6.11, 2.481, 8.655], [1.239, 10.695, 4.367], [6.688, 7.062, 5.218], [7.975, 2.226, 5.345], [7.676, 8.002, 10.946], [6.471, 10.818, 4.373], [7.848, 5.67, 1.223], [10.6, 5.362, 0.83], [1.2, 2.927, 7.628], [10.436, 2.592, 5.715], [8.639, 7.214, 3.463], [2.777, 1.956, 5.221], [2.913, 10.292, 6.961], [5.287, 5.224, 3.585], [1.359, 3.805, 10.586], [2.067, 7.814, 6.228], [9.185, 4.41, 3.37], [4.269, 6.112, 6.477], [5.302, 7.596, 10.241], [2.104, 0.866, 1.882], [0.039, 8.732, 7.806], [3.477, 3.3, 2.808], [0.557, 0.334, 8.133], [6.729, 6.957, 8.071], [10.586, 2.424, 1.127], [6.686, 0.767, 6.982], [5.902, 7.683, 2.132], [9.4, 0.974, 9.282], [1.955, 9.179, 9.378], [6.516, 5.14, 9.724], [7.601, 2.8, 0.101], [5.663, 1.293, 10.859], [4.083, 4.276, 9.115], [10.183, 3.308, 9.492], [4.448, 8.459, 4.469], [3.092, 6.273, 3.814], [5.179, 5.045, 0.881], [10.128, 7.762, 1.407], [3.688, 2.759, 0.159], [3.321, 7.192, 8.828], [1.148, 6.938, 10.355], [6.989, 10.398, 9.928], [9.288, 0.457, 4.113], [9.182, 5.809, 9.384], [5.388, 2.694, 5.384], [8.462, 3.453, 7.618], [5.589, 9.487, 8.014], [0.222, 6.21, 3.135], [1.938, 4.925, 1.772], [8.755, 6.064, 6.605]], "Ta": [[9.404, 5.884, 2.275], [1.204, 10.239, 2.531], [8.601, 7.476, 5.303], [1.539, 7.562, 8.124], [6.691, 2.754, 6.734], [6.834, 8.682, 9.117], [9.344, 2.153, 10.793], [4.925, 6.61, 4.835], [6.379, 6.705, 0.672], [9.94, 10.101, 8.439], [7.941, 5.312, 8.107], [3.776, 5.215, 2.309], [2.347, 10.918, 8.641], [8.003, 0.134, 5.4], [7.019, 1.02, 1.368], [1.149, 6.807, 4.679]], "Zr": [[2.546, 2.918, 9.264], [10.267, 2.135, 7.709], [5.39, 9.713, 2.974], [9.047, 9.382, 0.884], [1.102, 7.003, 1.345], [5.646, 0.399, 8.778], [0.006, 5.247, 9.891], [3.746, 0.661, 0.512], [1.298, 3.163, 5.411]]}}, "structure_relaxed_by_dft": {"cubic_cell_side_angstrom": 11.008, "positions_angstrom": {"Hf": [[1.494, 2.944, 1.54], [5.553, 3.438, 10.396], [9.462, 2.452, 3.806], [4.917, 5.997, 8.395], [2.724, 9.566, 5.142], [4.393, 1.69, 4.03], [3.358, 8.41, 10.763]], "O": [[3.955, 10.367, 9.877], [3.697, 1.36, 8.368], [7.676, 2.142, 2.613], [8.421, 8.881, 8.018], [10.545, 7.485, 5.33], [8.746, 0.503, 0.638], [3.698, 10.694, 3.777], [0.565, 2.828, 3.405], [3.313, 6.852, 1.116], [1.704, 8.376, 3.53], [1.754, 9.007, 1.047], [9.954, 9.607, 10.202], [0.8, 5.812, 8.069], [7.152, 10.158, 1.906], [5.144, 0.967, 2.159], [8.094, 9.292, 5.415], [10.522, 10.274, 2.112], [1.385, 5.054, 5.449], [9.242, 0.278, 6.881], [4.251, 9.693, 1.222], [1.971, 1.099, 10.167], [6.225, 4.629, 7.183], [6.098, 2.492, 8.634], [1.161, 10.611, 4.421], [6.709, 6.949, 5.252], [7.935, 2.279, 5.305], [7.65, 7.994, 10.91], [6.191, 0.091, 4.367], [7.841, 5.661, 1.235], [10.592, 5.322, 0.873], [1.222, 2.858, 7.562], [10.432, 2.525, 5.658], [8.63, 7.212, 3.483], [2.821, 1.826, 5.18], [2.973, 10.302, 6.936], [5.313, 5.206, 3.591], [1.362, 3.789, 10.551], [2.062, 7.781, 6.249], [9.15, 4.406, 3.412], [4.25, 6.117, 6.495], [5.301, 7.577, 10.195], [2.085, 0.869, 1.844], [0.013, 8.655, 7.806], [3.526, 3.246, 2.847], [0.526, 0.275, 8.023], [6.727, 6.943, 8.055], [10.555, 2.427, 1.103], [6.623, 0.799, 6.938], [5.897, 7.648, 2.14], [9.395, 0.948, 9.221], [1.93, 9.161, 9.356], [6.503, 5.15, 9.735], [7.581, 2.792, 0.072], [5.642, 1.284, 10.798], [4.081, 4.281, 9.096], [10.169, 3.287, 9.426], [4.489, 8.45, 4.51], [3.093, 6.227, 3.841], [5.186, 4.992, 0.899], [10.113, 7.728, 1.426], [3.658, 2.749, 0.171], [3.311, 7.187, 8.835], [1.136, 6.934, 10.342], [7.031, 10.408, 9.847], [9.15, 0.461, 4.034], [9.142, 5.796, 9.412], [5.33, 2.77, 5.399], [8.451, 3.461, 7.576], [5.574, 9.459, 7.989], [0.228, 6.183, 3.165], [1.952, 4.891, 1.807], [8.801, 6.074, 6.615]], "Ta": [[9.394, 5.869, 2.301], [1.245, 10.216, 2.568], [8.592, 7.498, 5.318], [1.511, 7.514, 8.147], [6.659, 2.795, 6.715], [6.845, 8.668, 9.084], [9.325, 2.134, 10.733], [4.934, 6.586, 4.852], [6.365, 6.664, 0.662], [9.875, 10.064, 8.385], [7.941, 5.313, 8.084], [3.806, 5.143, 2.341], [2.321, 10.887, 8.607], [7.869, 0.188, 5.35], [6.992, 1.037, 1.349], [1.175, 6.758, 4.707]], "Zr": [[2.541, 2.94, 9.19], [10.244, 2.109, 7.644], [5.351, 9.668, 2.936], [9.031, 9.356, 0.919], [1.138, 6.962, 1.385], [5.617, 0.409, 8.731], [10.998, 5.222, 9.892], [3.725, 0.663, 0.492], [1.35, 3.071, 5.338]]}}, "run_times": ["melt and quench on the learned potential PET-MAD-S 1.6 (with VASP's single points, to correct its pressure), 6 runs (97 to 104 atoms): 4,210 to 5,833 s each on 4 vCPUs (Intel Xeon).", "r²SCAN+rVV10 relaxation in VASP, 6 runs (97 to 104 atoms): 394 to 1,494 s each on 16 vCPUs (AMD EPYC, Intel Xeon).", "r²SCAN response to a field in VASP, 4 runs (97 to 104 atoms): 1,413 to 1,830 s each on 16 vCPUs (AMD EPYC, Intel Xeon).", "r²SCAN+rVV10 force constants in VASP, 4 runs (97 to 104 atoms): 491 to 593 s each on 16 vCPUs (AMD EPYC).", "r²SCAN+rVV10 elastic constants in VASP, 6 runs (97 to 104 atoms): 742 to 1,166 s each on 16 vCPUs (AMD EPYC, Intel Xeon).", "HSE06 levels in VASP, 4 runs (97 to 104 atoms): 199 to 462 s each on 16 vCPUs (AMD EPYC, Intel Xeon).", "r²SCAN optical spectrum in VASP, 4 runs (97 to 104 atoms): 462 to 603 s each on 16 vCPUs (AMD EPYC, Intel Xeon)."]}